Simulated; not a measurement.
{"formula": "CaLaMg", "space_group": "P4/nmm", "property": "surface energy and work function", "of": {"face": "(0 0 1)", "termination": "Ca, with Mg at 1.96 Å beneath it as cut"}, "method": {"name": "r²SCAN on a slab", "program": "dft", "known_error": "In our r²SCAN tests on four faces of Fe and Ni, work functions were 0.25 to 1.0 eV too low, and Fe's mean surface energy matched measurement; other magnets' are untested."}, "notes": ["The slab was started in the crystal's magnetic order, and no other was tried at the face.", "The surface stress is rough: in our test on one face of a metal, it went from 0.8 to 1.9 N/m with the mesh and the thickness.", "The cut breaks 25.3 Ca–Ca (3.93 Å) bonds per nm², for the two new faces together.", "The slab is bare and stoichiometric. A learned potential (PET-OMat) chose its cut and starting positions, from which r²SCAN relaxed it. A reconstruction may have been missed, and no other thickness was tried."], "caution": "The crystal's structure or ground state is in some doubt; see the notes after the results.", "values": {"surface_energy_J_per_m2": 0.49, "work_function_eV": 3.06, "tensile_surface_stress_averaged_over_directions_N_per_m": 0.9, "outer_atoms_move_out_from_slab_middle_A": {"Ca": 0.07}}, "structure": {"origin_choice": 2, "cell": {"a": 3.976, "c": 13.065}, "sites": [["Ca", "2c", 0.25, 0.25, 0.1052], ["La", "2c", 0.25, 0.25, 0.4074], ["Mg", "2c", 0.25, 0.25, 0.7448]], "relaxed_in": "r²SCAN", "starting_structure": "a calculated one from the Alexandria database", "slab": {"atoms": 6, "thickness_A": 13.1, "surface_cell": {"a": 3.98, "b": 3.98, "gamma": 90.0}}}, "ground_state": {"method": "r²SCAN", "program": "dft", "energy_above_hull_meV_per_atom": 25, "magnetic_order": "ferromagnetic", "kind_of_order_is_decided_in_this_method": false}, "notes_on_the_results": {"notes": ["The remaining notes are on the crystal's structure and ground state.", "The magnetic order is undecided, since the lowest states are too close to rank with confidence. DFT often gives a metal weak moments that the real one lacks, so this one's may not be real."]}, "run_times": {"this_property": ["The learned potential PET-OMat, first guess at the structure, which DFT may not use (6 atoms): 12 s on 4 vCPUs (AMD EPYC).", "The learned potential PET-OMat, screening and relaxations of candidate slabs, 3 runs (at most 96 atoms): from 52 s (1 face) to 2.6 min (13 faces) on 16 vCPUs (AMD EPYC), summing to 4.3 min.", "r²SCAN relaxation in a fixed cell, 5 runs (spin-polarised, cell with vacuum): from 13 s (6 atoms, 100 k-points, 4 steps) to 11 min (36 atoms, 20 k-points, 5 steps) on 16 vCPUs, summing to 26 min.", "r²SCAN single point (6 atoms, 196 k-points, spin-polarised, cell with vacuum): 81 s on 4 vCPUs (Intel Xeon).", "r²SCAN single point, 8 runs (spin-polarised): from 15 s (6 atoms, 980 k-points) to 17 min (36 atoms, 42 k-points, cell with vacuum) on 16 vCPUs, summing to 35 min.", "Together these used 17 vCPU-hours.", "These runs were for 5 cuts of its faces together."]}}